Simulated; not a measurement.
{"formula": "Ag2In", "space_group": "Cmcm", "property": "orbital make-up of the electronic states", "method": {"name": "r²SCAN, with Löwdin's projections of the states", "program": "our DFT code", "known_error": "In our tests on 61 crystals, our DFT code and VASP agreed within 0.05 eV on a centre and 1 point on a share nine times in ten, but another choice of orbitals often changes a share by 10 to 60% of itself, and typically moves a centre by 0.1 eV, or by 0.3 for an early metal's d and 0.7 for a metal's p."}, "notes": ["Our DFT code projects the states on free atoms' orbitals, made orthogonal by Löwdin's method, and our own script averages over energy, so counts and shares are approximate.", "A shell's centre is the mean energy of the middle 80% of its filled states, over all its element's atoms, and its marks are the means around their 10% and 90% points. Its count includes its share of the bonds, so a formally empty shell has one too.", "Energies are from the Fermi level, and states are counted down to −12 eV, or −17 for In 5s and In 5p. A shell may have gaps between its marks, so its centre is a mean and needn't be a level. Weight in a distant band can pull a mark far out, and the centre too.", "Densities of states are of both spins, and are converged to about 5%, except beside narrow peaks and in dips. Those at the Fermi level are averaged over about 0.1 eV, so beside a steep edge they take in its tail.", "The rest of the states lies in shells that aren't named, such as most elements' outer s, or in no orbital, as between the atoms. Most metals' empty p shells aren't projected on, so their neighbours' counts and shares take in part of that weight.", "These states are calculated without spin–orbit coupling, which would split In 5p."], "caution": "The crystal's structure or ground state is in some doubt; see the notes after the results.", "values": {"filled_shells": {"Ag 4d": {"electrons_per_atom": 9.8, "centre_eV": -5.1, "lower_mark_eV": -6.1, "upper_mark_eV": -4.0}, "In 5s": {"electrons_per_atom": 1.3, "centre_eV": -5.82, "lower_mark_eV": -8.6, "upper_mark_eV": -1.1}, "In 5p": {"electrons_per_atom": 2.5, "centre_eV": -3.38, "lower_mark_eV": -6.9, "upper_mark_eV": -0.6}}, "states_at_the_fermi_level_per_eV_per_atom": 0.27, "mean_states_per_eV_per_atom_in_ranges_from_the_fermi_level": {"−1.5 to 0 eV": 0.31, "−0.3 to 0 eV": 0.28, "0 to 0.3 eV": 0.26, "0 to 1.5 eV": 0.23}, "shares_at_the_fermi_level_percent": {"In 5p": 49, "In 5s": 14, "Ag 4d": 12, "the rest": 25}, "states_at_the_fermi_level_per_eV_per_atom_of_its_element": {"Ag 4d": 0.047, "In 5s": 0.11, "In 5p": 0.4}}, "structure": {"cell": {"a": 8.97, "b": 5.239, "c": 4.833}, "sites": [["Ag", "8g", 0.1704, 0.1721, 0.25], ["In", "4c", 0, 0.6861, 0.25]], "relaxed_in": "r²SCAN", "starting_structure": "a calculated one from the Alexandria database"}, "ground_state": {"method": "r²SCAN", "program": "our DFT code", "energy_above_hull_meV_per_atom": 5, "magnetic_order": "none"}, "notes_on_the_results": {"notes": ["Within 1.5 eV of the Fermi level the density of states, per eV and atom and averaged over about 0.1 eV, is highest (0.33) at −0.90 eV. Within 1.5 eV of the Fermi level it is lowest (0.18) at the upper end of that range.", "The remaining notes are on the crystal's structure and ground state.", "Learned potentials relaxed some other structures of this formula and put them higher, and DFT didn't calculate them, so one may still be lower."]}, "run_times": {"this_property": ["Our DFT code, r²SCAN single point with density of states (6 atoms, 8×8×8 k-mesh, 3,150-point k-mesh for the density of states): 19 s on 16 vCPUs (AMD EPYC)."]}}